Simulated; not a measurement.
{"formula": "BPO4", "space_group": "I-4", "property": "vacancy", "of": {"defect": "B vacancy", "charge": 0}, "method": {"name": "r²SCAN supercell, relaxed in a fixed cell", "program": "dft", "known_error": "In 25 pure metals the vacancy's energy was 0.3 eV from the measured one on average and up to 1.1 eV off, and five vacancies other than O's in compounds with a gap were 0.2 to 1.1 eV too low; no alloy or metallic compound was checked, and of magnetic compounds only two oxides, whose O vacancies were 0.3 and 0.9 eV too high."}, "notes": ["Only the neutral defect was calculated, though in a crystal with a gap a charged one may cost less.", "The remaining notes are on the crystal's structure and ground state.", "The gap in r²SCAN is typically 20 to 30% too narrow, by our tests."], "values": {"formation_energy_with_its_atom_put_in_its_element_eV": null, "element_as": null, "change_of_net_moment_muB": null}, "structure": {"cell": {"a": 4.351, "c": 6.66}, "sites": [["B", "2a", 0, 0, 0], ["P", "2c", 0, 0.5, 0.25], ["O", "8g", 0.1387, 0.2414, 0.1231]], "relaxed_in": "r²SCAN", "starting_structure": "a measured one from the Crystallography Open Database"}, "ground_state": {"method": "r²SCAN", "program": "dft", "energy_above_hull_meV_per_atom": 0, "magnetic_order": "none"}, "notes_on_the_results": {"notes": ["Its energy isn't settled. On one site it lies lower with no atom moved than in any relaxation that finished, so its lowest form wasn't found. In a supercell of 96 atoms that repeats every 11.0 Å, the calculation gave 11.62 eV for the vacancy, against α-rhombohedral B (space group R-3m). The cell's net moment changed by 1.00 μB. A lone vacancy's energy in this crystal may be very different, so nothing here counts as a value. A learned potential (PET-OMat) gave DFT its first guess. Three further starting structures for DFT had a new bond between two of the vacancy's anions, or one anion moved into the empty site. One of the first kind gave the lowest form."]}, "run_times": {"this_property": ["The learned potential PET-OMat, relaxations of a supercell with a vacancy (95 atoms, 1 defect position): 75 s on 16 vCPUs (AMD EPYC).", "r²SCAN relaxation in a fixed cell, 11 runs (2×2×2 k-mesh): from 14 s (96 atoms, 6 steps) to 58 s (95 atoms, spin-polarised, 8 steps) on 16 vCPUs, summing to 5.7 min.", "r²SCAN single point, 12 runs (95 atoms, spin-polarised): from 13 s (2×2×2 k-mesh) to 43 s (16 k-points) on 16 vCPUs, summing to 4.9 min.", "r²SCAN single point, 2 runs (6 atoms): 5 s (128 k-points) and 6 s (256 k-points) on 4 vCPUs (Intel Xeon).", "Together these used 3.2 vCPU-hours.", "Its runs, timed or not, include those on the perfect crystal, but not any shared ones behind its element's energy."]}}